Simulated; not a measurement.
{"formula": "(NH4)2BeF4", "space_group": "Pnma", "property": "effective masses", "method": {"name": "r²SCAN+rVV10 without spin–orbit coupling or phonons, as the bare bands' conductivity masses, averaged over each edge's carriers at 300 K", "program": "The DFT code and BoltzTraP2 26.3.1"}, "notes": ["A carrier's mass is the harmonic mean over directions.", "The distance to the next band is the least at one k-point, among the states within 0.1 eV of the edge.", "Values are capped at 50 mₑ. A heavier mass is only rough, and the interpolation's noise can make it far too light.", "Coordinates of k are in the reciprocal axes of the conventional cell.", "The remaining notes are on the crystal's structure and ground state.", "In a crystal of molecules, the gap in r²SCAN+rVV10 was typically 35 to 45% narrower than by G₀W₀ in our tests."], "caution": "Some of these results are doubtful; see the notes after them.", "values": {"electron_mass_mₑ": 0.57, "electron_masses_by_direction_mₑ": {"along c": 0.56, "along b": 0.56, "along a": 0.59}, "electron_density_of_states_mass_mₑ": 0.56, "effective_density_of_conduction_states_at_300_K_per_cm3": 1.1e+19, "conduction_bottom_at": "Γ", "distance_to_the_next_conduction_band_eV": 1.3, "hole_mass_mₑ": 26, "hole_masses_by_direction_mₑ": {"along a": 12, "along c": 47, "along b": "over 50"}, "hole_density_of_states_mass_mₑ": 25, "effective_density_of_valence_states_at_300_K_per_cm3": 3.1e+21, "valence_top_at": "near k = (0, 0.26, 0)", "distance_to_the_next_valence_band_eV": 0.0}, "structure": {"cell": {"a": 7.383, "b": 5.95, "c": 10.305}, "sites": [["N", "4c", 0.0652, 0.25, 0.1991], ["N", "4c", 0.3046, 0.25, 0.8988], ["H", "4c", 0.0356, 0.25, 0.2957], ["H", "4c", 0.1672, 0.25, 0.8788], ["H", "4c", 0.3786, 0.25, 0.8143], ["H", "4c", 0.446, 0.25, 0.354], ["H", "8d", 0.1427, 0.1114, 0.1781], ["H", "8d", 0.1626, 0.6107, 0.4525], ["Be", "4c", 0.2428, 0.25, 0.5789], ["F", "4c", 0.248, 0.25, 0.429], ["F", "4c", 0.438, 0.25, 0.6373], ["F", "8d", 0.1484, 0.0325, 0.6247]], "relaxed_in": "r²SCAN+rVV10", "starting_structure": "a measured one from the Crystallography Open Database"}, "ground_state": {"method": "r²SCAN+rVV10", "program": "dft", "energy_above_hull_meV_per_atom": 0, "magnetic_order": "none"}, "notes_on_the_results": {"notes": ["The valence band comes within 0.02 eV of its top at Γ too.", "Holes, whose edge lies at a point near k = (0, 0.26, 0): 11.9 mₑ along a, 46.9 along c and 87 along b, with a harmonic mean of 25.7. Their band comes within 0.02 eV of that edge at Γ, where the gap counts as direct. Their density-of-states mass, with all bands and valleys, is 25.0 mₑ. At the edge's own wavevector, the next band lies 0.02 eV lower. Among the states within 0.1 eV of the edge, that vertical distance falls to zero."], "on_the_method": {"known_error": "We have no test on crystals of molecules or on bands as narrow as its holes', whose masses depend strongly on the functional, and whose real carriers often hop as small polarons."}}, "run_times": {"this_property": ["r²SCAN+rVV10 single point with band energies, 6 runs (60 atoms, 24 k-points): from 6 s (bands at 1 k-point) to 46 s (bands at 320 k-points) on 16 vCPUs (Intel Xeon), summing to 2.5 min.", "BoltzTraP2, band interpolation and Boltzmann transport (60 atoms, 21 bands, 204 irreducible k-points): 7 s on 4 vCPUs (AMD EPYC).", "Together these used 41 vCPU-minutes."]}}